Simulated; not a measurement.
{"formula": "ScMnPd14", "space_group": "P4/mmm", "property": "orbital make-up of the electronic states", "method": {"name": "r²SCAN, with Löwdin's projections of the states", "program": "our DFT code", "known_error": "In our tests on 61 crystals, our DFT code and VASP agreed within 0.05 eV on a centre and 1 point on a share nine times in ten, but another choice of orbitals often changes a share by 10 to 60% of itself, and typically moves a centre by 0.1 eV, or by 0.3 for an early metal's d and 0.7 for a metal's p."}, "notes": ["Our DFT code projects the states on free atoms' orbitals, made orthogonal by Löwdin's method, and our own script averages over energy, so counts and shares are approximate.", "A shell's centre is the mean energy of the middle 80% of its filled states, over all its element's atoms, and its marks are the means around their 10% and 90% points. Its count includes its share of the bonds, so a formally empty shell has one too.", "Energies are from the Fermi level, and states are counted down to −12 eV, or −17 for Sc 3d. A shell may have gaps between its marks, so its centre is a mean and needn't be a level. Weight in a distant band can pull a mark far out, and the centre too.", "Densities of states are of both spins, and are converged to about 5%, except beside narrow peaks and in dips. Those at the Fermi level are averaged over about 0.1 eV, so beside a steep edge they take in its tail.", "The rest of the states lies in shells that aren't named, such as most elements' outer s, or in no orbital, as between the atoms. Most metals' empty p shells aren't projected on, so their neighbours' counts and shares take in part of that weight.", "The d shell of Sc is wide enough to take in part of the neighbours' states, so its weight in the filled states and at the Fermi level can be too high.", "The remaining notes are on the crystal's structure and ground state.", "r²SCAN can give a metal moments that are too large, or that the real one lacks, and can choose the wrong order."], "caution": "The crystal's structure or ground state is in some doubt; see the notes after the results.", "structure": {"cell": {"a": 5.539, "c": 7.877}, "sites": [["Sc", "1a", 0, 0, 0], ["Mn", "1c", 0.5, 0.5, 0], ["Pd", "1b", 0, 0, 0.5], ["Pd", "1d", 0.5, 0.5, 0.5], ["Pd", "2e", 0, 0.5, 0.5], ["Pd", "2f", 0, 0.5, 0], ["Pd", "8r", 0.2508, 0.2508, 0.2481]], "relaxed_in": "r²SCAN", "starting_structure": "a calculated one from the Alexandria database"}, "values": {"filled_shells": {"Sc 3d": {"electrons_per_atom": 1.7, "centre_eV": -2.79, "lower_mark_eV": -4.7, "upper_mark_eV": -0.8}, "Mn 3d": {"electrons_per_atom": 5.4, "centre_eV": -2.94, "lower_mark_eV": -4.7, "upper_mark_eV": -1.1}, "Pd 4d": {"electrons_per_atom": 9.3, "centre_eV": -2.57, "lower_mark_eV": -4.5, "upper_mark_eV": -0.6}}, "states_at_the_fermi_level_per_eV_per_atom": 1.01, "mean_states_per_eV_per_atom_in_ranges_from_the_fermi_level": {"−1.5 to 0 eV": 1.63, "−0.3 to 0 eV": 1.36, "0 to 0.3 eV": 0.67, "0 to 1.5 eV": 0.39}, "shares_at_the_fermi_level_percent": {"Pd 4d": 89, "Sc 3d": 1, "Mn 3d": 1, "the rest": 9}, "states_at_the_fermi_level_per_eV_per_atom_of_its_element": {"Sc 3d": 0.16, "Mn 3d": 0.13, "Pd 4d": 1.03}}, "ground_state": {"method": "r²SCAN", "program": "our DFT code", "energy_above_hull_meV_per_atom": 15, "magnetic_order": "ferromagnetic", "kind_of_order_is_decided_in_this_method": false}, "notes_on_the_results": {"notes": ["Within 1.5 eV of the Fermi level the density of states, per eV and atom and averaged over about 0.1 eV, is highest (2.11) at the lower end of that range. Within 1.5 eV of the Fermi level it is lowest (0.21) at the upper end of that range.", "The remaining notes are on the crystal's structure and ground state.", "The magnetic order is undecided, since the lowest states are too close to rank with confidence."]}, "run_times": {"this_property": ["Our DFT code, r²SCAN single point with density of states (16 atoms, 245 k-points, 1,296-point k-mesh for the density of states, spin-polarised): 95 s on 16 vCPUs (AMD EPYC)."]}}